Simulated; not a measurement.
{"formula": "V(OH)3", "space_group": "P-1", "property": "orbital make-up of the electronic states", "method": {"name": "r²SCAN+U (U = 1 eV on V), with Löwdin's projections of the states", "program": "our DFT code", "known_error": "In our tests on eleven compounds of Cr to Ni, VASP's U, which acts on other orbitals than our DFT code's, gave the d states 1 to 9 points more of the valence edge, in one made the lowest empty state another band's, and moved the d states' centre up by up to 0.4 eV and the anion's p down by up to 0.6 in the five where those were compared, while another choice of orbitals often changes a share by 10 to 60% of itself."}, "notes": ["Our DFT code projects the states on free atoms' orbitals, made orthogonal by Löwdin's method, and our own script averages over energy, so counts and shares are approximate.", "A shell's centre is the mean energy of the middle 80% of its filled states, over all its element's atoms, and its marks are the means around their 10% and 90% points. Its count includes its share of the bonds, so a formally empty shell has one too.", "What a shell has below the lowest energy that is counted, as in the 2s bands of N, O and F, is left out, so its count can be short.", "Energies are from the valence-band top, and states are counted down to −12 eV. A shell may have gaps between its marks, so its centre is a mean and needn't be a level. Weight in a distant band can pull a mark far out, and the centre too.", "The U lowers the filled states of the shell that it acts on and raises the empty ones, so these figures depend on its size.", "The shares of the highest filled and the lowest empty state are means over any states that are degenerate with them. Those within 0.3 eV can differ, since a flatter band nearby can outweigh that state.", "The rest of the states lies in shells that aren't named, such as most elements' outer s, or in no orbital, as between the atoms. Most metals' empty p shells aren't projected on, so their neighbours' counts and shares take in part of that weight.", "The remaining notes are on the crystal's structure and ground state.", "The crystal's structure is within 0.1 Å of space group R-3.", "In our tests on oxides, the gap in r²SCAN with a U missed measured ones by 0.5 eV on average, and was about as often too wide as too narrow.", "r²SCAN+U can choose the wrong magnetic order, or give one to a crystal that really has none.", "With a U, an order of the d orbitals can distort a crystal far more than it really does."], "caution": "The crystal's structure or ground state is in some doubt; see the notes after the results.", "values": {"filled_shells": {"V 3d": {"electrons_per_atom": 3.1, "centre_eV": -2.26, "lower_mark_eV": -6.3, "upper_mark_eV": -0.3}, "O 2p": {"electrons_per_atom": 5.0, "centre_eV": -4.9, "lower_mark_eV": -7.7, "upper_mark_eV": -2.8}, "H 1s": {"electrons_per_atom": 0.3, "centre_eV": -7.48, "lower_mark_eV": -8.4, "upper_mark_eV": -5.6}}, "shares_within_0.3_eV_of_the_valence_band_top_percent": {"V 3d": 79, "O 2p": 19, "H 1s": 1, "the rest": 1}, "shares_within_0.3_eV_of_the_conduction_band_bottom_percent": {"V 3d": 89, "O 2p": 10, "H 1s": 1, "the rest": 1}, "shares_of_the_highest_filled_state_percent": {"V 3d": 75, "O 2p": 23, "the rest": 1}, "shares_of_the_lowest_empty_state_percent": {"V 3d": 90, "O 2p": 9, "the rest": 1}, "other_spins_edge_below_the_valence_band_top_eV": 2.42, "other_spins_edge_above_the_conduction_band_bottom_eV": 1.27, "top_and_bottom_have_opposite_spins": false}, "structure": {"cell": {"a": 6.546, "b": 6.552, "c": 6.573, "alpha": 109.41, "beta": 109.3, "gamma": 109.49}, "sites": [["V", "1a", 0, 0, 0], ["V", "1e", 0.5, 0.5, 0], ["V", "1f", 0.5, 0, 0.5], ["V", "1g", 0, 0.5, 0.5], ["O", "2i", 0.0193, 0.3213, 0.1908], ["O", "2i", 0.1802, 0.9997, 0.3179], ["O", "2i", 0.1898, 0.3691, 0.6708], ["O", "2i", 0.3195, 0.8222, 0.6365], ["O", "2i", 0.3295, 0.1948, 0.0165], ["O", "2i", 0.3589, 0.6753, 0.1776], ["H", "2i", 0.0509, 0.8647, 0.3139], ["H", "2i", 0.1557, 0.4505, 0.1953], ["H", "2i", 0.193, 0.2432, 0.5402], ["H", "2i", 0.23, 0.6783, 0.0505], ["H", "2i", 0.32, 0.9526, 0.7667], ["H", "2i", 0.4594, 0.204, 0.1539]], "relaxed_in": "r²SCAN+U (U = 1 eV on V)", "starting_structure": "a guess, made by putting other elements into another crystal's structure, and relaxing or resizing it with learned potentials"}, "ground_state": {"method": "r²SCAN+U", "program": "our DFT code", "energy_above_hull_meV_per_atom": 0, "magnetic_order": "ferromagnetic"}, "notes_on_the_results": {"notes": ["The remaining notes are on the crystal's structure and ground state.", "The crystal's relaxation began in space group R-3 with 28 atoms in the primitive cell, and didn't keep that symmetry.", "The electrons with a U may settle in several states, and this is the lowest that a search found in this cell."]}, "run_times": {"this_property": ["Our DFT code, r²SCAN+U single point with density of states (28 atoms, 5×5×5 k-mesh, 11×11×11 k-mesh for the density of states, spin-polarised): 3.4 min on 16 vCPUs (Intel Xeon)."]}}